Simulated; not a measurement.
{"material": "amorphous As₄₂Ge₁₈Te₄₀", "nominal_atomic_percent": {"As": 42.0, "Ge": 18.0, "Te": 40.0}, "how_its_cells_were_made": "A learned potential (a NEP) cooled 6 melts of about 100 atoms (starting temperature 1200 K) at 0.7 K/ps, under 0.3 GPa, and another, PET-MAD, annealed them. VASP, in r²SCAN+rVV10 without spin, then relaxed each glass's atoms and volume at 0 K. The melts were cooled under a load, which was chosen to bring six trial glasses near their measured densities. So fast a quench leaves more disorder than a real glass has, and the composition may really crystallise or unmix.", "cell": "Number 2 of 6. One cell's values scatter about the glass's.", "atoms_in_the_cell": {"As": 42, "Ge": 18, "Te": 40}, "structure": {"method": "A learned potential's quench, last relaxed in r²SCAN+rVV10 by our DFT code.", "cubic_cell_side_angstrom": 14.537, "positions_angstrom": {"As": [[1.53, 0.42, 5.06], [3.13, 9.28, 10.76], [3.68, 13.75, 1.67], [10.49, 5.16, 1.88], [1.11, 8.67, 12.05], [13.92, 3.28, 1.04], [9.33, 6.51, 9.16], [10.07, 11.46, 0.67], [8.68, 2.61, 0.28], [5.77, 14.4, 13.48], [9.69, 5.5, 12.84], [4.29, 11.79, 0.23], [1.7, 4.6, 3.81], [13.85, 6.78, 13.36], [14.44, 1.92, 4.02], [6.99, 3.19, 9.4], [10.81, 3.8, 14.31], [7.65, 11.1, 12.37], [2.24, 2.06, 6.8], [7.15, 1.29, 12.06], [9.22, 3.24, 10.57], [6.99, 5.68, 9.09], [9.67, 9.4, 2.09], [5.76, 0.55, 1.26], [7.9, 12.49, 14.49], [6.4, 11.04, 1.27], [8.17, 4.18, 2.14], [2.25, 9.12, 8.45], [9.88, 10.27, 12.98], [7.3, 5.99, 0.62], [0.79, 5.23, 12.13], [3.44, 3.71, 5.39], [1.48, 2.65, 2.29], [4.36, 0.91, 7.4], [5.74, 3.28, 11.54], [9.59, 6.95, 0.37], [13.31, 14.49, 3.07], [14.46, 9.86, 8.39], [10.69, 1.21, 10.34], [13.2, 11.98, 6.16], [10.32, 4.29, 8.6], [5.46, 2.74, 4.26]], "Ge": [[5.52, 5.84, 3.89], [3.6, 0.32, 12.45], [14.3, 14.13, 6.6], [3.48, 11.1, 7.66], [9.19, 14.28, 9.1], [10.66, 0.49, 5.57], [12.63, 7.98, 4.51], [8.89, 7.31, 6.81], [9.95, 1.02, 1.73], [11.89, 6.16, 11.93], [6.85, 8.89, 6.75], [9.57, 10.55, 4.35], [0.47, 11.26, 4.66], [13.96, 9.93, 10.81], [10.93, 12.08, 11.68], [5.1, 5.11, 7.14], [3.86, 6.89, 10.89], [3.2, 13.41, 8.55]], "Te": [[10.87, 9.14, 6.25], [12.44, 1.32, 7.25], [0.7, 13.85, 8.99], [8.53, 13.69, 2.86], [12.64, 5.42, 5.05], [1.96, 0.21, 14.47], [13.57, 7.29, 8.6], [0.84, 10.35, 14.1], [0.36, 5.66, 6.65], [6.45, 6.92, 11.3], [12.22, 0.13, 0.64], [6.79, 14.1, 10.08], [3.12, 5.83, 13.18], [13.5, 12.23, 11.99], [6.53, 7.76, 2.4], [13.77, 5.86, 1.24], [7.21, 11.01, 5.26], [6.54, 9.23, 13.87], [2.89, 9.82, 1.32], [10.31, 11.92, 9.13], [3.55, 12.65, 11.07], [12.28, 9.19, 2.23], [5.03, 0.17, 4.91], [0.46, 12.56, 2.37], [4.85, 2.98, 1.63], [0.59, 8.68, 4.81], [11.23, 12.69, 4.24], [3.2, 6.17, 2.44], [10.75, 2.39, 3.79], [8.34, 5.42, 5.28], [12.55, 4.45, 9.98], [3.08, 5.3, 8.94], [11.67, 8.55, 10.74], [3.11, 11.46, 5.1], [4.74, 7.54, 5.89], [5.81, 10.35, 8.7], [8.39, 0.41, 6.74], [10.03, 14.41, 12.54], [0.04, 2.93, 13.06], [3.42, 2.32, 10.79]]}}, "density": {"method": "The volume that VASP's r²SCAN+rVV10 gave after the learned potential's quench.", "known_error": "It was about 4% under the measured density in 32 chalcogenide glasses and films.", "g_per_cm3": 5.17}, "thermal_conductivity": {"method": "Calculated by the harmonic theory of Allen and Feldman, in r²SCAN+rVV10 without spin, by our plane-wave PAW DFT code. That relaxed the cell's atoms again at its volume, to 0.003 eV/Å, and found its force constants by perturbation theory, at 300 eV and Γ. They were interpolated to 4×4×4 wavevectors, with the long-ranged forces of the Born charges. A mode's diffusivity sums its couplings to the others by the heat flux, and we gave that sum's delta function a Gaussian's standard deviation of 0.37 meV, which is four spacings of the lower half of the modes. The modes have Bose–Einstein statistics, and the structure is frozen at every temperature. Anharmonicity, the long free paths of sound waves, any electrons' heat and a film's interfaces are left out.", "known_error": "It usually reads low, and it failed its check on changes. For about 35 chalcogenide glasses and films at room temperature, it gave a median of about 0.75 of the measured value, and 0.6 to 1.15 for eight in ten. Most bulk selenides read about 0.7, as did Ge₂Sb₂Te₅, the best-measured film, while one laboratory's films and two Te-rich glasses mostly read high. It followed the changes among bulk Ge–Ga–Se glasses, but among like tellurides it did worse than assuming none. Other temperatures are unchecked, and many such glasses soften or crystallise below 600 K.", "at_300_k_w_per_m_k": 0.141, "along_x_y_and_z_at_300_k_w_per_m_k": [0.133, 0.149, 0.142], "by_temperature_w_per_m_k": {"100 K": 0.13, "150 K": 0.136, "200 K": 0.139, "250 K": 0.14, "300 K": 0.141, "400 K": 0.142, "500 K": 0.142, "600 K": 0.143}}, "dielectric_response": {"method": "Perturbation theory in r²SCAN+rVV10 by our DFT code, on one shifted k-point, with the ions' part from the harmonic modes at Γ. One soft mode can dominate that part in a cell.", "known_error": "These weren't checked against measurements, and defect levels in a quenched cell's gap can inflate them. In 99 chalcogenide cells the electronic constant was a median 6% above that of a method in VASP, and the static one 9%. In this cell, the program warned that the k-points may be too few for this response.", "electronic_dielectric_constant": 17.6, "static_dielectric_constant": 23.0, "mean_born_charges_e": {"As": 0.11, "Ge": 2.0, "Te": -1.02}}, "run_times": ["r²SCAN+rVV10 relaxation, perturbation theory with a field and Allen–Feldman sums in our DFT code (100 atoms): 1,457 s on 16 vCPUs (AMD EPYC)."]}